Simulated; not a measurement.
{"formula": "Rb3Ta(O2)4", "space_group": "I-42m", "property": "surface energy and band edges", "of": {"face": "(1 0 1)", "termination": "half a plane of Rb, with O at 0.96 Å beneath it as cut"}, "method": {"name": "r²SCAN on a slab, with HSE06 for the band edges that are marked so", "program": "dft", "known_error": "In our tests on ten faces, ionisation energies were on average 0.4 eV off in HSE06 and 0.8 in r²SCAN, and up to 1.1 and 1.7 too low (MgO), and seven faces' affinities 0.3 and 0.4 eV off on average, and up to 0.9 and 1.2; the surface energy is untested."}, "notes": ["The band edges are the crystal's own, and leave out the face's states in the gap.", "The cut leaves half of one plane on each side, and a face that ends in a whole plane can have very different values.", "The cut breaks 26.4 Rb–O (2.81 to 3.33 Å) bonds per nm², for the two new faces together.", "The slab is bare and stoichiometric. A learned potential (PET-OMat) chose its cut and starting positions, from which r²SCAN relaxed it, with its middle held. A reconstruction may have been missed.", "The values leave out spin–orbit coupling.", "The remaining notes are on the crystal's structure and ground state.", "In a wide-gap oxide of Ti, V, Nb, Ta, Mo or W, the gap in r²SCAN is typically 0 to 15% below the measured edge of absorption, by our tests."], "values": {"surface_energy_J_per_m2": 0.32, "ionisation_energy_eV": 4.09, "electron_affinity_eV": 0.16, "ionisation_energy_hse06_eV": 5.04, "electron_affinity_hse06_eV": -0.42, "filled_surface_states_above_valence_top_eV": 0.21, "tensile_surface_stress_averaged_over_directions_N_per_m": 0.1, "outer_atoms_move_out_from_slab_middle_A": {"Rb": -0.29}}, "structure": {"cell": {"a": 7.096, "c": 7.977}, "sites": [["Rb", "2a", 0, 0, 0], ["Rb", "4d", 0, 0.5, 0.25], ["Ta", "2b", 0, 0, 0.5], ["O", "8i", 0.135, 0.135, 0.3153], ["O", "8i", 0.2045, 0.2045, 0.4809]], "relaxed_in": "r²SCAN", "starting_structure": "a calculated one from the Materials Project", "slab": {"atoms": 72, "thickness_A": 15.9, "surface_cell": {"a": 7.1, "b": 10.68, "gamma": 90.0}}}, "ground_state": {"method": "r²SCAN", "program": "dft", "energy_above_hull_meV_per_atom": 96, "magnetic_order": "none"}, "run_times": {"this_property": ["The learned potential PET-OMat, first guess at the structure, which DFT may not use (12 atoms): 11 s on 4 vCPUs (Intel Xeon).", "The learned potential PET-OMat, screening and relaxations of candidate slabs, 4 runs (at most 128 atoms): from 79 s (1 face) to 9.0 min (12 faces) on 16 vCPUs, summing to 17 min.", "r²SCAN single point, 2 runs (96 atoms, cell with vacuum): 5 s (6 k-points) and 13 s (40 k-points) on one H100 GPU.", "r²SCAN single point, 13 runs: from 10 s (12 atoms, 63 k-points) to 3.8 min (36 atoms, 64 k-points, cell with vacuum) on 4 vCPUs, summing to 14 min.", "r²SCAN single point, 2 runs: 34 s (12 atoms, 1,160 k-points) and 1.8 min (48 atoms, 81 k-points, cell with vacuum) on 16 vCPUs (AMD EPYC).", "r²SCAN relaxation in a fixed cell, 2 runs (72 atoms, 6 k-points, cell with vacuum): 33 s (5 steps) and 43 s (6 steps) on 16 vCPUs (AMD EPYC).", "r²SCAN relaxation in a fixed cell, 2 runs (cell with vacuum): 4 s (36 atoms, 36 k-points, 4 steps) and 4 s (48 atoms, 6 k-points, 5 steps) on one H100 GPU.", "r²SCAN relaxation in a fixed cell, 2 runs (36 atoms, 9 k-points, cell with vacuum): 36 s (5 steps) and 62 s (8 steps) on 4 vCPUs.", "r²SCAN relaxation in a fixed cell, 3 runs (cell with vacuum): from 26 s (60 atoms, 9 k-points, 5 steps) to 2.0 min (60 atoms, 36 k-points, 6 steps) on 16 vCPUs (Intel Xeon), summing to 3.9 min.", "r²SCAN single point, 6 runs (cell with vacuum): from 12 s (60 atoms, 9 k-points) to 1.7 min (60 atoms, 64 k-points) on 16 vCPUs, summing to 4.9 min.", "r²SCAN single point, 3 runs (cell with vacuum): from 35 s (36 atoms, 4 k-points) to 77 s (48 atoms, 4 k-points) on 4 vCPUs (Intel Xeon), summing to 2.9 min.", "r²SCAN single point with band energies, 3 runs (cell with vacuum): from 58 s (60 atoms, 9 k-points, bands at 16 k-points) to 1.9 min (96 atoms, 6 k-points, bands at 14 k-points) on 16 vCPUs (Intel Xeon), summing to 4.2 min.", "r²SCAN single point with band energies (12 atoms, 3×3×3 k-mesh, bands at 1 k-point): 11 s on 4 vCPUs (Intel Xeon).", "HSE06 single point with band energies, 2 runs (12 atoms, 3×3×3 k-mesh, bands at 1 k-point): 11 to 13 s each on 16 vCPUs.", "HSE06 single point, 4 runs (cell with vacuum): from 53 s (36 atoms, 4 k-points) to 3.0 min (36 atoms, 9 k-points) on 16 vCPUs (Intel Xeon), summing to 7.8 min.", "r²SCAN single point with band energies (12 atoms, 32 k-points, bands at 1 k-point): 4 s on 4 vCPUs (AMD EPYC 9R45).", "Together these used 12 vCPU-hours and 27 s of an H100.", "These runs were for 6 cuts of its faces together."]}}